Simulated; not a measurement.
{"formula": "Bi2Cu2O2TeS", "space_group": "P4mm", "property": "Raman spectrum", "method": {"name": "harmonic modes at Γ, from force constants, Born charges and Raman tensors by perturbation theory in r²SCAN, with Placzek's formula for a powder's areas at 532 nm and 300 K, off resonance", "program": "The DFT code, with our own scripts for the modes, their symmetries and their areas", "known_error": "In our tests on 40 insulators, half of 110 measured Raman lines were met within 1.4%, and nine in ten within 7%."}, "notes": ["Strongest means of largest area. Widths aren't calculated, and a narrow line may stand taller.", "Only a few kinds of bond are examined in naming a mode's motion, so it may also stretch others.", "Copper's filled 3d levels lie too high in r²SCAN, which often makes the gap far too narrow, so the electrons' response may be several times too large.", "The vibrations are calculated without spin–orbit coupling, which can shift them with such heavy atoms.", "Stability away from Γ wasn't calculated.", "The remaining notes are on the crystal's structure and ground state.", "r²SCAN binds monovalent Cu in oxides too weakly against divalent Cu and the metal, by about 0.1 eV for each Cu atom in our test against measurement. So it makes Cu₂O unstable against CuO and Cu, though the real one is stable.", "The ground state's two gaps alone don't show whether spin–orbit coupling has inverted the bands.", "r²SCAN puts Cu's and Ag's filled d levels too high, so such a compound's gap is typically 0.6 to 1.1 eV too narrow, and can close.", "With spin–orbit coupling a gap in r²SCAN is usually too narrow, unless the bands are inverted, so it needn't be nearer the real one than the gap without."], "caution": "Some of these results are doubtful; see the notes after them.", "structure": {"cell": {"a": 3.95, "c": 9.153}, "sites": [["Bi", "1a", 0, 0, 0], ["Bi", "1b", 0.5, 0.5, 0.2714], ["Cu", "2c", 0.5, 0, 0.6741], ["O", "2c", 0.5, 0, 0.1291], ["Te", "1a", 0, 0, 0.4708], ["S", "1b", 0.5, 0.5, 0.8112]], "relaxed_in": "r²SCAN", "starting_structure": "a calculated one from the Open Quantum Materials Database"}, "values": {"lines_allowed_by_symmetry": 14, "strongest_line_cm-1": null, "strongest_line_percent_of_area": null, "strongest_line_efficiency_1e-9_per_cm_per_sr": null, "total_efficiency_1e-9_per_cm_per_sr": null, "lines": [{"frequency_cm-1": 36, "symmetry": "E", "area_percent_of_strongest": null, "kinetic_energy_and_motion": "Bi 37%, Cu 34%, S 15%"}, {"frequency_cm-1": 57, "symmetry": "E", "area_percent_of_strongest": null, "kinetic_energy_and_motion": "Bi 62%, Cu 33%"}, {"frequency_cm-1": 68, "symmetry": "E", "area_percent_of_strongest": null, "kinetic_energy_and_motion": "Cu 44%, Bi 38%"}, {"frequency_cm-1": 77, "symmetry": "A1", "area_percent_of_strongest": null, "kinetic_energy_and_motion": "Bi 39%, Te 33%, Cu 20%"}, {"frequency_cm-1": 86, "symmetry": "E", "area_percent_of_strongest": null, "kinetic_energy_and_motion": "Te 50%, Cu 45%"}, {"frequency_cm-1": 99, "symmetry": "B1", "area_percent_of_strongest": null, "kinetic_energy_and_motion": "Cu 100%"}, {"frequency_cm-1": 133, "symmetry": "A1", "area_percent_of_strongest": null, "kinetic_energy_and_motion": "Cu 55%, Te 38%"}, {"frequency_cm-1": 152, "symmetry": "A1", "area_percent_of_strongest": null, "kinetic_energy_and_motion": "Bi 93%"}, {"frequency_cm-1": 207, "symmetry": "E", "area_percent_of_strongest": null, "kinetic_energy_and_motion": "S 46%, O 27%, Cu 22%; stretches Cu–S"}, {"frequency_cm-1": 225, "symmetry": "A1", "area_percent_of_strongest": null, "kinetic_energy_and_motion": "S 82%; stretches Cu–S"}, {"frequency_cm-1": 254, "symmetry": "E", "area_percent_of_strongest": null, "kinetic_energy_and_motion": "O 67%, S 26%; stretches Bi–O"}, {"frequency_cm-1": 348, "symmetry": "B1", "area_percent_of_strongest": null, "kinetic_energy_and_motion": "O 100%; stretches Bi–O"}, {"frequency_cm-1": 406, "symmetry": "E", "area_percent_of_strongest": null, "kinetic_energy_and_motion": "O 100%; stretches Bi–O"}, {"frequency_cm-1": 407, "symmetry": "A1", "area_percent_of_strongest": null, "kinetic_energy_and_motion": "O 89%; stretches Bi–O"}], "optical_modes_by_where_symmetry_allows_them": {"Raman": "2B1", "Raman and infrared": "5A1 + 7E"}, "mean_electronic_permittivity": 13.2}, "ground_state": {"method": "r²SCAN", "program": "dft", "energy_above_hull_meV_per_atom": 20, "magnetic_order": "none"}, "notes_on_the_results": {"notes": ["In r²SCAN the crystal has almost no gap, so any laser would be in resonance.", "In r²SCAN the least direct gap is only 0.48 eV, under our limit of 0.7 eV, below which a response of third order depends strongly on the gap, and may not be converged. So the lines' areas are unsettled, and nothing that rests on them counts as a value.", "Its lines under 50 cm⁻¹ aren't counted among the strongest, in the shares or in the efficiencies. They lie close to the laser's own line, and their areas go nearly as the inverse square of an unsure frequency. As calculated, and in percent of the strongest line above 50 cm⁻¹, the area is 40 at 36 cm⁻¹.", "By the unsettled areas, the line of largest area above 50 cm⁻¹, at 68 cm⁻¹ and of symmetry E, has an efficiency of 22562 × 10⁻⁹ per cm and steradian, and 31% of the area of all the transverse lines above 50 cm⁻¹. Together, they have 72043 × 10⁻⁹ per cm and steradian.", "For the three strongest lines above 50 cm⁻¹ by the unsettled areas, the sites with at least 15% of the kinetic energy are: Cu (44%) and Bi2 (28%) in the E line at 68 cm⁻¹; Bi2 (47%) and Bi1 (46%) in the A1 line at 152 cm⁻¹; Cu (55%) and Te (38%) in the A1 line at 133 cm⁻¹. An element's sites are numbered in the structure's order.", "With a least direct gap of only 0.48 eV in r²SCAN, the Raman strengths are rough, and in our test a gap of 1.2 eV gave ZnO the wrong strongest line. They grow fast as a gap narrows, so any error in the gap shows in them, and a laser of 2.33 eV that is near the real gap, or above it, gives other strengths, by resonance.", "Polar modes are given at their transverse frequencies, with only the Raman area that is scattered within about 15 cm⁻¹ of those. Their longitudinal and oblique waves scatter at other frequencies, up to 483 cm⁻¹, and are left out of the lines, the total and the shares."]}, "run_times": {"this_property": ["r²SCAN DFPT Γ-point phonons, permittivity and Born charges with their ground state (8 atoms, 256 k-points, further k-points of its own for the field's response): 71 s on 16 vCPUs (AMD EPYC).", "r²SCAN DFPT Γ-point phonons with their ground state (8 atoms, 1,024 k-points): 97 s on 16 vCPUs (AMD EPYC).", "r²SCAN DFPT Raman tensors and χ⁽²⁾ with their ground state (8 atoms, 108 k-points, 1,792-point k-mesh for the density and further k-points of its own for the field's response): 4.5 min on 16 vCPUs (AMD EPYC).", "Together these used 1.9 vCPU-hours."]}}